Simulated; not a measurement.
{"material": "amorphous Al₀.₇Y₀.₃O₁.₅ on monolayer MoTe₂", "family": "amorphous insulators on monolayer channels", "design": {"channel": "MoTe2", "host": "Al", "guest": "Y", "share": 0.3, "nitrogen": 0}, "what": "one cell of amorphous Al₀.₇Y₀.₃O₁.₅", "formula": "Al32Y14O69", "method": "Quenched from the melt with the learned potential PET-MAD, which also gave the vibrations, and relaxed with its cell in r²SCAN (our DFT code). The gap with vibrations is from one snapshot, so its difference from the gap at rest is noisy. A gap is at Γ. It passes over one filled level for every 20 anions, and up to as many empty ones that are spread over fewer than ten atoms. Our DFT code is version 0.2.0, and VASP is version 6.6.1, in our patched build r10. PET-MAD gives forces in two ways, as the gradient of its energy and by a quicker direct prediction, which needn't agree with it. This cell was quenched with the gradient, and the glasses in the method's own check against measurements with the direct forces. The optical permittivity is from r²SCAN in VASP.", "check_against_measurements": {"summary": "This method failed its check, against 20 barriers for holes by photoemission on MoS₂ and WS₂ of one or more layers. A change of insulator was 1.31 eV off (root mean square), where 0.5 was allowed and predicting no change gives 1.28. The values were 1.0 eV off, and the worst, one each of TiO₂ and ZnO, 2.5 eV. Three changes of channel on silica were 0.95 eV off, against 0.57. Six conduction edges by internal photoemission were from 0.4 eV too low to 1.4 eV too high. These figures are from before hydrogen was tethered to the anions in the melt. The channel's gap, which the barrier for electrons subtracts, is unchecked, as are the density, the permittivity and the bonds.", "properties": {}}, "caveats": ["By our own rule, a cell is partly crystallised if its cations' strongest Bragg peak is over half a perfect crystal's. Glassy ones have 0.15 to 0.4 of it, and some lie between.", "The hybrid's gaps of these glasses can miss those of real films by about 2 eV either way. Silica's is 9.9 eV against a measured 8.9 (Afanas'ev and Stesmans, 2000)."], "quench_ps": 13.8, "partly_crystallised": false, "density_g_cm3": 3.894, "optical_permittivity_zz": 3.132, "gap_ev": {"r2scan": 4.441, "hse06": 5.486, "dielectric_dependent_pbe0": 6.9, "dielectric_dependent_pbe0_with_vibrations": 6.631}, "cations": {"Al": {"anions_around": 4.531, "median_bond_angstrom": 1.807}, "Y": {"anions_around": 7.357, "median_bond_angstrom": 2.346}}, "largest_force_left_ev_angstrom": 0.031, "structure_from_learned_potential": {"lattice_angstrom": [[11.121, 0.0, 0.0], [0.0, 11.121, 0.0], [0.0, 0.0, 11.121]], "sites_fractional": [["O", 0.5732, 0.7582, 0.8535], ["O", 0.183, 0.5591, 0.5468], ["O", 0.1832, 0.981, 0.1104], ["O", 0.7342, 0.5735, 0.7499], ["Al", 0.145, 0.9936, 0.4832], ["O", 0.7069, 0.3294, 0.8672], ["O", 0.5966, 0.2499, 0.1767], ["Al", 0.7338, 0.333, 0.2182], ["Y", 0.1391, 0.343, 0.9821], ["Al", 0.2798, 0.772, 0.35], ["O", 0.0193, 0.7021, 0.0904], ["Al", 0.5329, 0.0516, 0.7792], ["Al", 0.1364, 0.5927, 0.1466], ["O", 0.6899, 0.3595, 0.3792], ["Al", 0.8409, 0.3807, 0.9403], ["O", 0.7347, 0.7096, 0.3243], ["Al", 0.9586, 0.2616, 0.7084], ["Y", 0.6124, 0.5341, 0.3496], ["Al", 0.6961, 0.2853, 0.714], ["Al", 0.2328, 0.7063, 0.6081], ["O", 0.2059, 0.6519, 0.2836], ["O", 0.4953, 0.1752, 0.8908], ["O", 0.3594, 0.8038, 0.6834], ["O", 0.9873, 0.7752, 0.8648], ["Al", 0.9559, 0.648, 0.948], ["Al", 0.2639, 0.9436, 0.7021], ["O", 0.8732, 0.7292, 0.5898], ["O", 0.7716, 0.7828, 0.0476], ["O", 0.0027, 0.5144, 0.2155], ["O", 0.1519, 0.9581, 0.8255], ["O", 0.2568, 0.6755, 0.05], ["Al", 0.8717, 0.0149, 0.4285], ["O", 0.9013, 0.0002, 0.2749], ["Y", 0.303, 0.5091, 0.3879], ["Y", 0.6541, 0.1704, 0.0038], ["O", 0.1532, 0.3765, 0.3928], ["Y", 0.4161, 0.3589, 0.8334], ["Al", 0.1207, 0.5333, 0.7831], ["O", 0.7832, 0.8766, 0.7849], ["O", 0.9604, 0.3288, 0.853], ["O", 0.4934, 0.5485, 0.7696], ["O", 0.6013, 0.7249, 0.5933], ["O", 0.2249, 0.0689, 0.5976], ["O", 0.6333, 0.1442, 0.6942], ["Al", 0.8205, 0.3029, 0.4542], ["Y", 0.6171, 0.0537, 0.5046], ["O", 0.2015, 0.9037, 0.3625], ["O", 0.9936, 0.9882, 0.5161], ["O", 0.9946, 0.5155, 0.6749], ["O", 0.8008, 0.0269, 0.0402], ["Y", 0.9475, 0.1399, 0.1445], ["Y", 0.3205, 0.0843, 0.9548], ["Al", 0.6475, 0.8165, 0.729], ["Y", 0.1498, 0.8327, 0.9908], ["O", 0.7099, 0.4885, 0.1823], ["Y", 0.8454, 0.6266, 0.1765], ["O", 0.9635, 0.1043, 0.7415], ["O", 0.386, 0.0614, 0.2372], ["O", 0.363, 0.3037, 0.2636], ["O", 0.2407, 0.4389, 0.8249], ["Al", 0.228, 0.217, 0.6581], ["Al", 0.2344, 0.0135, 0.2515], ["O", 0.2036, 0.1967, 0.815], ["Al", 0.0728, 0.4399, 0.541], ["O", 0.5613, 0.9082, 0.1307], ["O", 0.3216, 0.2741, 0.0216], ["O", 0.0917, 0.2988, 0.6225], ["O", 0.0886, 0.2795, 0.1927], ["O", 0.7573, 0.9029, 0.4577], ["O", 0.3579, 0.299, 0.634], ["O", 0.4991, 0.6916, 0.039], ["O", 0.3635, 0.874, 0.952], ["O", 0.8147, 0.289, 0.0705], ["Al", 0.4936, 0.1836, 0.2851], ["Al", 0.4655, 0.8166, 0.5616], ["Al", 0.8496, 0.5772, 0.6384], ["Al", 0.2094, 0.2622, 0.2947], ["O", 0.1584, 0.852, 0.5981], ["O", 0.4797, 0.9082, 0.4345], ["Al", 0.0791, 0.1002, 0.8446], ["Y", 0.738, 0.9083, 0.2177], ["O", 0.4799, 0.4482, 0.0014], ["Al", 0.3779, 0.3982, 0.1196], ["O", 0.1964, 0.67, 0.7613], ["Al", 0.7503, 0.7408, 0.4851], ["O", 0.1741, 0.1199, 0.354], ["O", 0.795, 0.1443, 0.47], ["O", 0.8763, 0.2804, 0.288], ["Al", 0.4827, 0.9351, 0.2707], ["Y", 0.3713, 0.6802, 0.8577], ["O", 0.7288, 0.5642, 0.5224], ["Al", 0.761, 0.9057, 0.9414], ["O", 0.3771, 0.0319, 0.7684], ["O", 0.3452, 0.7128, 0.4817], ["Y", 0.9667, 0.8801, 0.6938], ["O", 0.2289, 0.4614, 0.1286], ["O", 0.6086, 0.9755, 0.9116], ["O", 0.4344, 0.542, 0.232], ["O", 0.0638, 0.1455, 0.9902], ["Al", 0.3874, 0.6706, 0.1464], ["O", 0.0618, 0.5345, 0.9296], ["O", 0.4997, 0.2084, 0.4446], ["O", 0.8285, 0.3108, 0.6299], ["Al", 0.0057, 0.3816, 0.299], ["Al", 0.5188, 0.849, 0.9886], ["Al", 0.481, 0.331, 0.5413], ["O", 0.3894, 0.801, 0.2416], ["O", 0.5605, 0.9312, 0.6607], ["O", 0.5909, 0.3795, 0.6479], ["Y", 0.6281, 0.5732, 0.9382], ["O", 0.6056, 0.0458, 0.3006], ["O", 0.8338, 0.5416, 0.9777], ["O", 0.9417, 0.4178, 0.4501], ["O", 0.4731, 0.4799, 0.4834], ["Al", 0.6069, 0.5468, 0.6484]]}, "structure_after_r2scan": {"lattice_angstrom": [[11.28, -0.225, -0.066], [-0.225, 11.107, 0.029], [-0.066, 0.029, 10.937]], "sites_fractional": [["O", 0.5761, 0.7563, 0.8534], ["O", 0.1835, 0.5591, 0.556], ["O", 0.1974, 0.9758, 0.0981], ["O", 0.7312, 0.5716, 0.751], ["Al", 0.1438, 0.9907, 0.476], ["O", 0.7058, 0.3296, 0.8713], ["O", 0.5926, 0.257, 0.1768], ["Al", 0.7345, 0.3355, 0.2191], ["Y", 0.1405, 0.3383, 0.9829], ["Al", 0.2793, 0.7717, 0.3476], ["O", 0.0258, 0.7021, 0.0884], ["Al", 0.5317, 0.0511, 0.7789], ["Al", 0.1385, 0.5874, 0.1427], ["O", 0.6933, 0.3605, 0.381], ["Al", 0.8403, 0.3818, 0.9427], ["O", 0.7364, 0.7105, 0.3238], ["Al", 0.9536, 0.2583, 0.7126], ["Y", 0.6148, 0.5328, 0.3457], ["Al", 0.6941, 0.288, 0.7168], ["Al", 0.2327, 0.7096, 0.6113], ["O", 0.2073, 0.6459, 0.2847], ["O", 0.496, 0.1736, 0.8943], ["O", 0.3587, 0.8057, 0.6817], ["O", 0.9893, 0.7671, 0.8576], ["Al", 0.9617, 0.6417, 0.9464], ["Al", 0.2641, 0.9454, 0.6966], ["O", 0.874, 0.7294, 0.5888], ["O", 0.7691, 0.784, 0.0505], ["O", 0.0033, 0.5128, 0.2119], ["O", 0.1538, 0.9593, 0.8213], ["O", 0.2601, 0.6698, 0.0488], ["Al", 0.871, 0.0159, 0.4311], ["O", 0.8963, 0.0019, 0.2753], ["Y", 0.3057, 0.5114, 0.3976], ["Y", 0.652, 0.1677, 0.0081], ["O", 0.1521, 0.3764, 0.3956], ["Y", 0.4121, 0.3576, 0.8345], ["Al", 0.1223, 0.5359, 0.7859], ["O", 0.7846, 0.8785, 0.7843], ["O", 0.9565, 0.3254, 0.8588], ["O", 0.4933, 0.5456, 0.7678], ["O", 0.6016, 0.7258, 0.5908], ["O", 0.2208, 0.0722, 0.5922], ["O", 0.6337, 0.1444, 0.6953], ["Al", 0.8217, 0.304, 0.4557], ["Y", 0.6195, 0.0558, 0.5043], ["O", 0.2028, 0.9016, 0.3568], ["O", 0.9952, 0.9839, 0.5117], ["O", 0.9922, 0.519, 0.6792], ["O", 0.7968, 0.0288, 0.0405], ["Y", 0.94, 0.1426, 0.143], ["Y", 0.3224, 0.0815, 0.9539], ["Al", 0.6477, 0.819, 0.7276], ["Y", 0.1592, 0.8239, 0.9797], ["O", 0.7137, 0.4914, 0.1795], ["Y", 0.8531, 0.6308, 0.1791], ["O", 0.9649, 0.1013, 0.7423], ["O", 0.3887, 0.0629, 0.2338], ["O", 0.3612, 0.3038, 0.2679], ["O", 0.2428, 0.4463, 0.8261], ["Al", 0.2205, 0.2195, 0.6537], ["Al", 0.2377, 0.0132, 0.2443], ["O", 0.204, 0.1979, 0.8143], ["Al", 0.07, 0.4425, 0.5461], ["O", 0.5607, 0.9112, 0.1285], ["O", 0.3208, 0.2728, 0.0218], ["O", 0.0854, 0.3004, 0.6265], ["O", 0.0836, 0.2811, 0.1931], ["O", 0.7548, 0.9035, 0.4617], ["O", 0.3493, 0.3055, 0.6266], ["O", 0.4993, 0.6918, 0.0409], ["O", 0.3669, 0.8695, 0.9444], ["O", 0.8116, 0.2896, 0.0741], ["Al", 0.4923, 0.187, 0.2858], ["Al", 0.4663, 0.8165, 0.5613], ["Al", 0.8475, 0.5777, 0.6417], ["Al", 0.2064, 0.2653, 0.2937], ["O", 0.1595, 0.8513, 0.5935], ["O", 0.4809, 0.909, 0.4325], ["Al", 0.0811, 0.0969, 0.846], ["Y", 0.7336, 0.9055, 0.2198], ["O", 0.4757, 0.4532, 0.0017], ["Al", 0.3769, 0.3994, 0.1224], ["O", 0.1962, 0.6769, 0.7691], ["Al", 0.7487, 0.7403, 0.4873], ["O", 0.174, 0.1169, 0.3449], ["O", 0.8008, 0.1443, 0.4752], ["O", 0.8744, 0.2816, 0.2904], ["Al", 0.4829, 0.9388, 0.2679], ["Y", 0.3738, 0.6697, 0.8586], ["O", 0.7267, 0.5651, 0.5224], ["Al", 0.7581, 0.9068, 0.9414], ["O", 0.3776, 0.0365, 0.7614], ["O", 0.3444, 0.7116, 0.4811], ["Y", 0.9666, 0.88, 0.693], ["O", 0.2295, 0.4567, 0.1311], ["O", 0.6092, 0.9747, 0.9079], ["O", 0.4339, 0.5421, 0.2355], ["O", 0.0618, 0.14, 0.9931], ["Al", 0.3884, 0.6695, 0.1478], ["O", 0.0656, 0.5307, 0.9358], ["O", 0.5007, 0.208, 0.4475], ["O", 0.8268, 0.3131, 0.634], ["Al", 0.0063, 0.3818, 0.2999], ["Al", 0.5181, 0.848, 0.9854], ["Al", 0.4786, 0.3304, 0.5422], ["O", 0.3883, 0.8021, 0.2394], ["O", 0.5597, 0.9302, 0.6612], ["O", 0.5873, 0.3758, 0.6523], ["Y", 0.6305, 0.5752, 0.9418], ["O", 0.6062, 0.0519, 0.2989], ["O", 0.8368, 0.542, 0.9775], ["O", 0.9431, 0.4215, 0.4508], ["O", 0.48, 0.4839, 0.4893], ["Al", 0.6031, 0.5443, 0.6448]]}, "run_times": ["r²SCAN and HSE06 on the channel in our DFT code, 2 runs (3 to 12 atoms): 17 to 235 s each on 16 vCPUs (AMD EPYC, Intel Xeon).", "melt and quench of the film with PET-MAD, 16 runs (172 atoms): 1,478 to 4,420 s each on 4 vCPUs (AMD EPYC, Intel Xeon).", "relaxation of the sheet on the film with PET-MAD and D3, 16 runs (208 atoms): 349 to 1,325 s each on 4 vCPUs (AMD EPYC, Intel Xeon).", "r²SCAN+rVV10 relaxation of the stack in our DFT code, 16 runs (208 atoms): 93 to 242 s each on 16 vCPUs (AMD EPYC, Intel Xeon).", "melt, quench and vibrations of the glass with PET-MAD, on its energy's gradient, 6 runs (115 atoms): 2,266 to 3,329 s each on 4 vCPUs (AMD EPYC, Intel Xeon).", "r²SCAN relaxation of the glass in our DFT code, 6 runs (115 atoms): 130 to 375 s each on 16 vCPUs (Intel Xeon).", "levels of the glass in our DFT code, once with HSE06 and twice with dielectric-dependent PBE0, 6 runs (115 atoms): 246 to 623 s each on 16 vCPUs (Intel Xeon)."]}